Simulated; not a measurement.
{"title": "Diffusion of Sc through NiSi₂, by Ni vacancies", "series": ["Guests in NiSi₂, on the Ni site", "Sc in silicides, on a metal's site"], "method": "Plane-wave PAW DFT in our DFT code, in a neutral periodic cell of the ideal crystal, of fixed size, at 0 K, with no zero-point energy or spin–orbit coupling. The learned potentials PET-MAD-S 1.6 and PET-OMat-S 1.0 proposed starting structures, and give none of the values. r²SCAN relaxed them with quicker settings: a 2×2×2 k-mesh, a smearing of 0.2 eV, coarser grids, larger cores for a host's late metals, and plane waves that fade out around 390 eV. r²SCAN's energies are single points at those structures, on a 5×5×5 mesh (interpolated from a coarser one) with that cutoff at 510 eV and a search for lower electronic and magnetic states, and are extrapolated from a smearing of 0.1 eV to none. PBEsol, RPBE and optB86b-vdW gave single points on the coarse mesh, with spin only where r²SCAN has moments and with those structures stretched to each one's own lattice, and take r²SCAN's correction for the mesh.", "search": "As the barrier was high, each potential led a search of its own. In the one that is kept, the potential found 31 forms and tried 215 paths between them. Over both, r²SCAN made 56 relaxations, screened the saddles that could matter by single points, and made 38 climbing-image elastic bands, from bent starts. No saddle's vibrations were calculated. The search allows one vacancy, within 6.9 Å of the guest, and at most one host atom on a wrong site, so it leaves out clusters of vacancies. This is diffusion through the perfect lattice, while in a real film grain boundaries are often much faster.", "definitions": "The migration barrier is the highest saddle of the lowest path found on which the guest can travel without end, over the defect's lowest form. The pair has to travel as a whole, so the vacancy must also get round the guest, or leave it and come back. A binding energy is positive where the two attract. The activation energies are the highest saddle over the lone guest on its site, with and without the cost of making the vacancy, and hold at low temperature while few guests are paired. But where a vacancy costs less than the binding energy, most guests on these sites are paired in equilibrium, so the one with equilibrium vacancies counts from the pair, and equals the migration barrier. Clusters aren't allowed for. A guest that prefers another sort of site has to pay that difference too. A removed host atom goes to a reservoir at either of two limits. Each is where the host meets that pure element (face-centred cubic Ni; diamond-cubic Si) or, if that comes first, where the other element's vacancies cost nothing. Each method has its own limits, which are named as in r²SCAN. These are outer bounds, which ignore antisites, the host's other compounds and any that the guest would form. A relaxation volume is by how much the defect would swell a free crystal, and directions are on the conventional cell's three axes.", "known_errors": "Against measurements, the main method's activation energies with equilibrium vacancies, taken at a pure element's chemical potential or midway between the two and not at these records' narrower limits, were 51% off on average (2.25 eV, and at worst 101% too high, for Mo in MoSi₂) for 10 cases in TiC, ZrC, NbC, NiAl, MoSi₂, TiSi₂, CoSi₂ and TiN, and 9 were too high. That misses our mark for the values. The other functionals erred alike. The cell's size and the search's limits explain a part. The rest, which wasn't tested, is probably that real samples are off stoichiometry, and diffuse by clusters of defects or along boundaries. So diffusion in a real film may be many decades faster. The barrier wasn't checked apart from the other terms. In tests, a final mesh 1.6 times as dense moved 9 barriers by 0.01 eV on average (0.4% of their size, and 0.03 eV at most), and 21 vacancies' formation energies by 0.03 eV on average (1.4% of their size, and 0.13 eV at most). Cells of twice the size moved 14 barriers by 0.09 eV on average (3.0% of their size, and 0.39 eV at most), and 12 vacancies' formation energies by 0.07 eV on average (2.3% of their size, and 0.29 eV at most). VASP in our DFT code's place moved 7 barriers by 0.01 eV on average (0.3% of their size, and 0.02 eV at most), and 4 vacancies' formation energies by 0.01 eV on average (0.3% of their size, and 0.02 eV at most). The search can miss a lower path or form. Of 53 routes that a test searched again, twice as hard and with other potentials, 4 ended with a saddle or a resting form over 0.1 eV lower, and 2 with one that much higher, by up to 23% of the barrier. Binding energies are less sure in proportion. The denser mesh moved 7 of them by 0.03 eV on average (9% of their size, and 0.06 eV at most), and the larger cells moved 10 by 0.04 eV (10%, and 0.14 eV at most).", "doubts": ["Some of these results are doubtful; see the notes after them."], "host": {"name": "NiSi₂", "structure": "fluorite", "space_group": "Fm-3m (225)", "r²SCAN lattice constants, Å": [5.386, 5.386, 5.386], "r²SCAN bulk modulus, GPa": 161, "supercell": "192 sites, at least 15.23 Å from their images", "formation energy, eV per atom": {"r²SCAN": -0.35, "PBEsol": -0.45, "RPBE": -0.31, "optB86b-vdW": -0.33}, "r²SCAN mean Bader charges, e": {"Ni": -0.97, "Si": 0.49}, "r²SCAN chemical potentials, in eV from the pure elements'": {"Ni-rich (where Si vacancies cost nothing)": {"Ni": -0.71, "Si": -0.17}, "Si-rich": {"Ni": -1.05, "Si": 0.0}}}, "values": {"migration barrier, eV": {"PBEsol": 3.0, "RPBE": 2.91, "optB86b-vdW": 2.89}, "vacancy's formation energy, eV": {"against pure Ni": {"r²SCAN": 2.5, "PBEsol": 2.41, "RPBE": 2.22, "optB86b-vdW": 2.18}, "Ni-rich (where Si vacancies cost nothing)": {"r²SCAN": 1.78, "PBEsol": 2.41, "RPBE": 2.22, "optB86b-vdW": 2.18}, "Si-rich": {"r²SCAN": 1.45, "PBEsol": 1.05, "RPBE": 1.28, "optB86b-vdW": 1.2}}, "activation energy with equilibrium vacancies, eV": {"Ni-rich (where Si vacancies cost nothing)": {"PBEsol": 3.54, "RPBE": 3.35, "optB86b-vdW": 3.39}, "Si-rich": {"PBEsol": 3.0, "RPBE": 2.91, "optB86b-vdW": 2.89}}, "r²SCAN binding energy of a pair 6.6 Å apart, partly with the quicker settings, eV": 0.08, "the path's highest hop that moves the guest": {"in which": "the guest moves 0.93 Å", "its top over the lowest pair, eV": {"r²SCAN": 3.1, "PBEsol": 2.72, "RPBE": 2.65, "optB86b-vdW": 2.65}}, "directions": "That barrier is for travel in all three dimensions."}, "rates": {"about": "Each is log₁₀ of a rate in s⁻¹, as ν exp(−E/kT) with that functional's energy. ν is 3.3 THz, the frequency in a sine-shaped well of the limiting hop's r²SCAN height, length and mass. That leaves out the entropy and the number of equivalent hops, which can add two or more decades, and an error of 0.1 eV is 0.75 decades at 400 °C.", "one pair's passages over the highest saddle": {"100 °C": {"r²SCAN": -34.2, "PBEsol": -28.0, "RPBE": -26.8, "optB86b-vdW": -26.6}, "400 °C": {"r²SCAN": -13.4, "PBEsol": -10.0, "RPBE": -9.3, "optB86b-vdW": -9.1}, "800 °C": {"r²SCAN": -3.7, "PBEsol": -1.6, "RPBE": -1.1, "optB86b-vdW": -1.1}}}, "the lowest form, in r²SCAN": {"form": "The guest is on a site of Si, 0.65 Å from its centre. Empty or shared site: Ni (1.7 Å from the guest). An atom of Si (2.7 Å from the guest) stands on a site of Ni.", "guest's nearest atoms' distances, Å": {"Si": [2.57, 2.57, 2.58, 2.69, 3.01, 3.04, 3.04, 3.09, 3.12, 3.12], "Ni": [2.74, 2.74]}, "guest's Bader charge, e": 1.49, "guest's Bader volume, Å³": 10.6, "guest's moment, μB": 0.0, "relaxation volume, Å³": 10.0, "atoms around the guest (x y z from it, Å)": "Si -0.46 0.45 -2.49; Si -0.46 -2.49 0.45; Si 2.52 0.38 0.38; Si 1.04 1.75 1.75; Ni -1.80 1.76 -1.10; Ni -1.80 -1.10 1.76; Si -2.97 0.35 0.35; Si -0.43 3.00 0.27; Si -0.43 0.27 3.00; Si -0.39 -2.17 -2.17; Si 2.19 0.41 -2.19; Si 2.19 -2.19 0.41"}, "the highest saddle, in r²SCAN": {"on a hop in which": "an atom of Si moves 2.4 Å and an atom of Si moves 1.99 Å", "guest's nearest atoms' distances, Å": {"Si": [2.51, 2.57, 2.57, 2.71, 2.8, 2.9, 2.95, 3.0, 3.12, 3.22], "Ni": [2.66, 2.86]}, "guest's Bader charge, e": 1.42, "guest's Bader volume, Å³": 10.3, "guest's moment, μB": 0.0, "relaxation volume, Å³": 12.6, "atoms around the guest (x y z from it, Å)": "Si 0.70 -0.66 -2.31; Si 0.64 2.40 0.65; Si -2.43 -0.55 0.63; Ni -1.24 0.90 2.17; Si 2.50 -1.05 -0.03; Si 2.07 0.75 1.72; Ni -1.00 -1.81 1.98; Si -2.04 -0.52 -1.98; Si 0.58 2.09 -2.00; Si 0.51 -2.91 0.53; Si -2.17 2.18 0.51; Si 0.48 -0.44 3.16"}, "path": {"about": "Energies here are r²SCAN's with the quicker settings, over form A, which is the lowest with the final ones. These hops can be repeated without end, and each round advances the guest by 1.9 Å along [1 0 1] on average.", "forms": {"A": {"energy, eV": 0.0, "form": "The guest is on a site of Si, 0.65 Å from its centre. Empty or shared site: Ni (1.7 Å from the guest). An atom of Si (2.7 Å from the guest) stands on a site of Ni."}, "B": {"energy, eV": 1.06, "form": "The guest lies off the sites, 2.11 Å from the nearest. Empty or shared sites: Si (2.1 Å from the guest), Ni (2.6 Å from the guest). An atom of Si (2.6 Å from the guest) stands on a site of Ni."}, "C": {"energy, eV": 1.16, "form": "The guest lies off the sites, 2.26 Å from the nearest. Empty sites: Ni (2.6 Å from the guest), Ni (2.6 Å from the guest)."}, "D": {"energy, eV": 2.81, "form": "The guest is on a site of Si, 0.53 Å from its centre. Empty or shared sites: Ni (1.8 Å from the guest), Ni (2.5 Å from the guest). An atom of Si (2.7 Å from the guest) stands on a site of Ni. An atom of Ni (3.0 Å from the guest) lies off the sites, 2.23 Å from an atom of Si."}, "E": {"energy, eV": 3.04, "form": "The guest is on a site of Si, 0.6 Å from its centre. Empty or shared sites: Ni (1.7 Å from the guest), Ni (2.6 Å from the guest). An atom of Si (2.6 Å from the guest) stands on a site of Ni. An atom of Ni (2.6 Å from the guest) lies off the sites, 2.21 Å from an atom of Si."}}, "hops": [{"from": "A", "to": "B", "in which": "the guest moves 1.99 Å", "top, eV": 1.65}, {"from": "B", "to": "C", "in which": "an atom of Si moves 2.41 Å", "top, eV": 2.07}, {"from": "C", "to": "B", "in which": "an atom of Si moves 2.41 Å", "top, eV": 2.07}, {"from": "B", "to": "A", "in which": "the guest moves 1.99 Å", "top, eV": 1.65}, {"from": "A", "to": "D", "in which": "an atom of Ni moves 2.77 Å", "top, eV": 3.07}, {"from": "D", "to": "E", "in which": "an atom of Si moves 2.4 Å and an atom of Si moves 1.99 Å", "top, eV": 3.43}, {"from": "E", "to": "E", "in which": "the guest moves 0.93 Å", "top, eV": 3.05}, {"from": "E", "to": "D", "in which": "an atom of Si moves 2.4 Å and an atom of Si moves 1.99 Å", "top, eV": 3.43}, {"from": "D", "to": "A", "in which": "an atom of Ni moves 2.77 Å", "top, eV": 3.07}]}, "notes_on_the_results": {"doubts": ["A host atom's hop limits the path, and atoms can take wrong sites well under its top. Cycles with two host atoms on wrong sites weren't tried, so the barrier is an upper bound.", "The host's atoms are arranged otherwise in the lowest pair than round the lone vacancy. The other methods take r²SCAN's choice for each, which may itself make their binding energies differ."]}, "run_times": ["r²SCAN relaxation of the perfect supercell, in our DFT code (192 atoms): 103 s on 16 vCPUs (AMD EPYC).", "r²SCAN single points at the full cutoff, on the fine mesh with a search for lower electronic states, and on the coarse mesh, in our DFT code, 6 runs (191 to 192 atoms): 65 to 73 s each on one H100.", "single points in PBEsol, RPBE, optB86b-vdW, in our DFT code, 4 runs (191 to 192 atoms): 13 to 52 s each on one H100.", "relaxations of a reference crystal or molecule in each functional, in our DFT code, 8 runs (1 to 8 atoms): 6 to 20 s each on 8 vCPUs (AMD EPYC).", "a search for forms and paths with the learned potential PET-MAD-S 1.6, which only proposes structures (191 atoms): 5,670 s on 16 vCPUs (AMD EPYC).", "a stretch of the search for the lowest path, which is many r²SCAN relaxations and elastic bands, in our DFT code, 2 runs (191 atoms): 562 to 983 s each on one H100.", "a search for forms and paths with the learned potential PET-OMat-S 1.0, which only proposes structures (191 atoms): 3,254 s on 8 vCPUs (Intel Xeon).", "a search for single sites' forms with the learned potential PET-MAD-S 1.6, which only proposes structures, 2 runs (191 to 192 atoms): 307 to 350 s each on 8 vCPUs (AMD EPYC).", "r²SCAN relaxations of one site, in our DFT code, 2 runs (191 to 192 atoms): 213 to 359 s each on 8 vCPUs (AMD EPYC, AMD EPYC 9755)."]}